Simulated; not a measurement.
{"formula": "Rb3LaNp2Te6", "space_group": "C2/m", "property": "a calculation that gave no result", "of": {"calculation": "a calculation of field gradients", "settings": {"element": "La", "spin_orbit": false}}, "method": {"name": "a calculation of field gradients, for the crystal as relaxed in r²SCAN+rVV10", "program": "dft"}, "notes": ["The remaining notes are on the crystal's structure and ground state.", "A partly filled 5f shell has several states in r²SCAN, and a calculation can end in one that is up to 0.1 eV per atom above the lowest, with another gap and another ranking of the magnetic orders.", "The ground state's moments on neptunium are the spins alone, without the orbital moments that spin–orbit coupling brings. The real moments on neptunium, and their order, may be quite different, or they may vanish.", "Spin–orbit coupling, which is left out, splits the 5f bands of neptunium, and may change the band gap markedly.", "With moments on an open 5f shell, the gap in r²SCAN+rVV10 was typically one to two thirds of HSE06's in our tests, both without spin–orbit coupling, which may narrow them.", "r²SCAN+rVV10 can choose the wrong magnetic order, or give one to a crystal that really has none."], "caution": "The crystal's structure or ground state is in some doubt; see the notes after the results.", "structure": {"cell": {"a": 8.038, "b": 13.952, "c": 8.845, "beta": 107.77}, "sites": [["Rb", "2a", 0, 0, 0], ["Rb", "4g", 0, 0.335, 0], ["La", "2d", 0, 0.5, 0.5], ["Np", "4h", 0, 0.1669, 0.5], ["Te", "4i", 0.2301, 0, 0.707], ["Te", "8j", 0.2385, 0.3311, 0.708]], "relaxed_in": "r²SCAN+rVV10", "starting_structure": "a calculated one from the Alexandria database"}, "ground_state": {"method": "r²SCAN+rVV10", "program": "dft", "energy_above_hull_meV_per_atom": 1, "magnetic_order": "ferromagnetic", "kind_of_order_is_decided_in_this_method": false}, "notes_on_the_results": {"notes": ["The electrons settled in another state when they were calculated again.", "The remaining notes are on the crystal's structure and ground state.", "The magnetic order is undecided, since the states that were compared may fill their orbitals differently.", "The gap depends on the magnetic order: on the k-points of the final runs in r²SCAN+rVV10, an order with opposed spins at +2.4 meV per Np has a gap about 0.3 eV wider than the given order's."]}, "run_times": {"this_calculation": ["r²SCAN+rVV10 single point with electric field gradients, 2 runs (12 atoms, 96 k-points, spin-polarised): 33 to 64 s each on 16 vCPUs."]}}